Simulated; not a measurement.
{"formula": "CsKSiTe2S", "space_group": "P-1", "property": "Bader charges", "method": {"name": "r²SCAN+rVV10, with Bader's analysis of the density", "program": "our DFT code", "known_error": "In our tests on over 100 crystals, our DFT code's and VASP's mean charges of an element differed by 0.01 e in the median, and by about 0.3 e at most, in perchlorates, where our DFT code's match a calculation with all the electrons."}, "notes": ["A Bader charge is not an oxidation state: in a salt it's usually smaller, and in an alloy it also counts how the atoms share the space.", "Our own script averages the atoms' charges, and gives any maximum of the density on a bond between two like atoms of a non-metal or metalloid to those atoms.", "The values leave out spin–orbit coupling.", "The remaining notes are on the crystal's structure and ground state.", "The gap in r²SCAN+rVV10 is typically 20 to 30% too narrow, by our tests.", "With spin–orbit coupling a gap in r²SCAN+rVV10 is usually too narrow, so it needn't be nearer the real one than the gap without."], "caution": "The crystal's structure or ground state is in some doubt; see the notes after the results.", "values": {"mean_charges_e": {"Cs": 0.79, "K": 0.81, "Si": 1.69, "Te": -0.94, "S": -1.42}, "mean_basin_volumes_Å3": {"Cs": 41.7, "K": 23.7, "Si": 11.7, "Te": 57.0, "S": 36.1}}, "structure": {"cell": {"a": 7.402, "b": 8.108, "c": 8.88, "alpha": 80.76, "beta": 75.54, "gamma": 62.22}, "sites": [["Cs", "2i", 0.2521, 0.3603, 0.1642], ["K", "2i", 0.3485, 0.8048, 0.3868], ["Si", "2i", 0.1175, 0.9488, 0.8377], ["Te", "2i", 0.1535, 0.1797, 0.6322], ["Te", "2i", 0.2753, 0.6243, 0.761], ["S", "2i", 0.2113, 0.9666, 0.0488]], "relaxed_in": "r²SCAN+rVV10", "starting_structure": "a calculated one from the Open Quantum Materials Database"}, "ground_state": {"method": "r²SCAN+rVV10", "program": "our DFT code", "energy_above_hull_meV_per_atom": 18, "magnetic_order": "none"}, "notes_on_the_results": {"notes": ["The remaining notes are on the crystal's structure and ground state.", "Started from a learned potential's guess instead, DFT relaxes the crystal into another form, with space group P-1 and 38.72 Å³ per atom, which is 4 meV per atom lower."]}, "run_times": {"this_property": ["Our DFT code, r²SCAN+rVV10 single point with Bader charges (12 atoms, 90 k-points): 36 s on 16 vCPUs (Intel Xeon)."]}}